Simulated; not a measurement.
{"formula": "NaPuWO4(SeO4)", "space_group": "I-4", "property": "relaxed structure and formation energy", "method": {"name": "r²SCAN", "program": "dft", "known_error": "On compounds of Pa to Cm in our tests, with or without rVV10, it missed over 50 measured formation enthalpies by 0.07 to 0.08 eV per atom and 147 volumes by 2.2% on average."}, "notes": ["A learned potential took the relaxation's first steps, and DFT finished it. No distortion of lower symmetry was looked for, except any that an order of spins or orbitals brings, so the crystal may be unstable against one.", "The values with spin–orbit coupling rest on a further run, with no atom moved and the spins started along c. All the others leave it out. With Pa to Cm we haven't tested the coupling's effect on the formation energy against measurement, and it can differ much between functionals and between programs.", "The hull is built from a list of measured and predicted phases of these elements, in the same method. Most of those were relaxed by a learned potential and then loosely by DFT, which in a few left the potential's cell as it was.", "In our tests the cohesive energies of 22 transition metals missed by 0.4 eV per atom on average, and a compound carries its elements' errors in proportion.", "In our tests the cohesive energies of Th to Cm missed by up to 1 eV per atom.", "The density takes Pu's mass number as 244.", "A label such as O1 counts that element's sites, in the structure's order.", "Our list of phases has no other structure of this formula, so none was compared.", "A partly filled 5f shell has several states in r²SCAN, and a calculation can end in one that is up to 0.1 eV per atom above the lowest, with another gap and another ranking of the magnetic orders.", "The moments on plutonium are the spins alone, without the orbital moment, which opposes the spin and is usually as large or larger. The real moments on plutonium, and their order, may be quite different, or they may vanish. With five 5f electrons plutonium's real moment is about 1 μB at most, and with six it is zero, so a larger spin here doesn't mean a larger real moment.", "Plutonium has no stable isotope, so this crystal is radioactive.", "With spin–orbit coupling a gap in r²SCAN is usually too narrow, so it needn't be nearer the real one than the gap without.", "r²SCAN can choose the wrong magnetic order, or give one to a crystal that really has none."], "caution": "Some of these results are doubtful; see the notes after them.", "values": {"formation_energy_eV_per_atom": -2.128, "energy_above_hull_meV_per_atom": 72, "cohesive_energy_eV_per_atom": 5.26, "band_gap_eV": 0.57, "gap_is_direct": true, "least_direct_gap_eV": 0.57, "density_g_per_cm3": 6.9, "volume_Å3_per_atom": 13.19, "magnetic_order": "ferromagnetic", "kind_of_order_is_decided_in_this_method": false, "net_moment_μB_per_formula_unit": 5.0, "formation_energy_with_spin_orbit_eV_per_atom": -2.114, "band_gap_with_spin_orbit_eV": 0.44, "dimensions_of_bonding": 3, "is_polar": false, "nearest_neighbours_Å": {"Se–O": 1.65, "W–O": 1.79, "Pu–O": 2.4, "Na–O": 2.53}, "neighbours": {"Na": "8 O (4 at 2.53 and 4 at 2.57 Å) [NaO₈ triangular dodecahedron]", "Pu": "8 O (4 at 2.40 and 4 at 2.54 Å) [PuO₈ triangular dodecahedron]", "W": "4 O at 1.79 Å [WO₄ tetrahedron]", "Se": "4 O at 1.65 Å [SeO₄ tetrahedron]", "O1": "1 W at 1.79 Å, 1 Pu at 2.40 Å and 1 Na at 2.53 Å", "O2": "1 Se at 1.65 Å, 1 Pu at 2.54 Å and 1 Na at 2.57 Å"}, "shortest_distances_of_other_pairs_Å": {"Na–W": 3.7, "Na–Pu": 3.9, "Pu–W": 3.9}, "lowest_mixture_of_other_formulas": [{"formula": "WO3", "space_group": "Pbcn", "share_of_atoms": 0.333, "formation_energy_eV_per_atom": -2.313, "structure_is_from": "the Materials Project"}, {"formula": "Na2SeO4", "space_group": "Fddd", "share_of_atoms": 0.292, "formation_energy_eV_per_atom": -1.49, "structure_is_from": "the Materials Project"}, {"formula": "PuO2", "space_group": "Fm-3m", "share_of_atoms": 0.188, "formation_energy_eV_per_atom": -3.581, "structure_is_from": "the Materials Project"}, {"formula": "Pu(SeO3)2", "space_group": "P2_1/c", "share_of_atoms": 0.188, "formation_energy_eV_per_atom": -1.726, "structure_is_from": "the Materials Project"}], "energy_above_that_mixture_meV_per_atom": 72}, "structure": {"cell": {"a": 5.239, "c": 11.532}, "sites": [["Na", "2a", 0, 0, 0], ["Pu", "2c", 0, 0.5, 0.25], ["W", "2b", 0, 0, 0.5], ["Se", "2d", 0, 0.5, 0.75], ["O", "8g", 0.1314, 0.2524, 0.4146], ["O", "8g", 0.1439, 0.7204, 0.8291]], "relaxed_in": "r²SCAN", "before_relaxation": {"source": "a calculated one from the Open Quantum Materials Database", "space_group": "I-4", "cell": {"a": 5.209, "c": 11.455}, "sites": [["Na", "2a", 0, 0, 0], ["Pu", "2c", 0, 0.5, 0.25], ["W", "2b", 0, 0, 0.5], ["Se", "2d", 0, 0.5, 0.75], ["O", "8g", 0.1409, 0.2551, 0.4147], ["O", "8g", 0.1498, 0.7218, 0.8314]]}}, "notes_on_the_results": {"notes": ["Through its 8 O, Na shares edges with 4 Pu, and corners with 4 W and 4 Se. Through its 8 O, Pu shares edges with 4 Na, and corners with 4 W and 4 Se. Through its 4 O, W shares corners with 4 Na and 4 Pu. Through its 4 O, Se shares corners with 4 Na and 4 Pu.", "The formation energy is relative to bcc Na, distorted δ-Pu (not its usual form, antiferromagnetic in r²SCAN, unlike the real metal), bcc W, trigonal Se and O₂ molecules.", "The magnetic order is undecided, since the lowest states are too close to rank with confidence.", "A distortion to a lower symmetry strains the crystal by up to 0.2% and shifts atoms by up to 0.01 Å, which is averaged out in the structure that is given.", "The band gap is direct, at Γ. Both edges of the gap belong to the majority spin. r²SCAN puts the filled 5f levels of plutonium too high and the empty ones too low, so the real gap may be much wider than r²SCAN's, as it was by 1.5 to 2 eV in our tests of three dioxides.", "Spin–orbit coupling changes the gap by at most a third, and on average narrows the direct gaps by under a third of the least one, so the bands are taken not to be inverted by it.", "A run with spin–orbit coupling can settle in several states, so it was started both afresh and from the saved density of a run without the coupling. The start from the density gives the values with the coupling, since it ended 145 meV per Pu atom below the fresh start, which had no gap, or one under 0.05 eV. These starts can't rule out a still lower state. Each run that read the density was on the DFT code, and its time includes a repeat of the run that saved it."]}, "run_times": {"relaxation_and_ground_state": ["The learned potential PET-OMat, first guess at the structure, which DFT may not use (12 atoms): 14 s on 4 vCPUs (AMD EPYC).", "r²SCAN single point, 7 runs (12 atoms, spin-polarised): from 56 s to 2.3 min (both of those: 128 k-points, light settings) on 4 vCPUs (Intel Xeon), summing to 11 min.", "r²SCAN single point, 11 runs (spin-polarised): from 22 s (24 atoms, 100 k-points, light settings) to 6.5 min (24 atoms, 140 k-points) on 16 vCPUs (Intel Xeon), summing to 20 min.", "r²SCAN relaxation, 4 runs (spin-polarised): from 2.3 min (12 atoms, 245 k-points, 6 steps) to 16 min (24 atoms, 80 k-points, 7 steps) on 16 vCPUs (Intel Xeon), summing to 26 min.", "r²SCAN single point with band energies, 2 runs (12 atoms, 245 k-points, spin-polarised): 1.9 min (bands at 5 k-points) and 1.9 min (bands at 235 k-points) on 16 vCPUs (Intel Xeon).", "r²SCAN single point with band energies (12 atoms, 75 k-points, bands at 14 k-points, spin-polarised): 2.3 min on 4 vCPUs (Intel Xeon).", "r²SCAN+SOC single point with band energies, 2 runs (12 atoms, 75 k-points): 1.9 min (bands at 14 k-points) and 5.0 min (with a search for the band edges over many further k-points) on 16 vCPUs (Intel Xeon).", "r²SCAN+SOC single point with band energies, 2 runs (12 atoms, 75 k-points): 13 min (with a search for the band edges over many further k-points) and 14 min (bands at 14 k-points) on 4 vCPUs (Intel Xeon).", "Together these used 18 vCPU-hours."]}}